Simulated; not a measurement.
{"formula": "KPaBr5", "space_group": "C2/c", "property": "orbital make-up of the electronic states", "method": {"name": "r²SCAN+rVV10, with Löwdin's projections of the states", "program": "our DFT code", "known_error": "In our tests on 61 crystals, our DFT code and VASP agreed within 0.05 eV on a centre and 1 point on a share nine times in ten, but another choice of orbitals often changes a share by 10 to 60% of itself, and typically moves a centre by 0.1 eV, or by 0.3 for an early metal's d and 0.7 for a metal's p."}, "notes": ["Our DFT code projects the states on free atoms' orbitals, made orthogonal by Löwdin's method, and our own script averages over energy, so counts and shares are approximate.", "A shell's centre is the mean energy of the middle 80% of its filled states, over all its element's atoms, and its marks are the means around their 10% and 90% points. Its count includes its share of the bonds, so a formally empty shell has one too.", "Energies are from the valence-band top, and states are counted down to −12 eV, or −17 for K 3p, Pa 6d and Br 4p. A shell may have gaps between its marks, so its centre is a mean and needn't be a level. Weight in a distant band can pull a mark far out, and the centre too.", "In reality the 5f states of Pa are much changed by spin–orbit coupling and by correlation, which are left out, so their figures are only a rough guide.", "The shares of the highest filled and the lowest empty state are means over any states that are degenerate with them. Those within 0.3 eV can differ, since a flatter band nearby can outweigh that state.", "The rest of the states lies in shells that aren't named, such as most elements' outer s, or in no orbital, as between the atoms. Most metals' empty p shells aren't projected on, so their neighbours' counts and shares take in part of that weight.", "The d shell of Pa is wide enough to take in part of the neighbours' states, so its weight in the filled states can be too high.", "These states are calculated without spin–orbit coupling, which would split Br 4p.", "The remaining notes are on the crystal's structure and ground state.", "Few compounds of Pa have been made, so a missing competing phase is likelier than usual.", "A partly filled 5f shell has several states in r²SCAN, and a calculation can end in one that is up to 0.1 eV per atom above the lowest, with another gap and another ranking of the magnetic orders.", "r²SCAN puts the filled 5f levels of protactinium too high and the empty ones too low, so the real gap may be much wider than r²SCAN's, as it was by 1.5 to 2 eV in our tests of three dioxides.", "With spin–orbit coupling a gap in r²SCAN+rVV10 is usually too narrow, so it needn't be nearer the real one than the gap without.", "r²SCAN+rVV10 can choose the wrong magnetic order, or give one to a crystal that really has none."], "caution": "The crystal's structure or ground state is in some doubt; see the notes after the results.", "values": {"filled_shells": {"K 3p": {"electrons_per_atom": 6.0, "centre_eV": -14.15, "lower_mark_eV": -14.3, "upper_mark_eV": -14.1}, "Pa 6d": {"electrons_per_atom": 2.2, "centre_eV": null, "lower_mark_eV": null, "upper_mark_eV": -3.0}, "Pa 5f": {"electrons_per_atom": 1.9, "centre_eV": -1.24, "lower_mark_eV": -3.4, "upper_mark_eV": 0.0}, "Br 4p": {"electrons_per_atom": 5.3, "centre_eV": -3.31, "lower_mark_eV": -4.5, "upper_mark_eV": -2.3}}, "shares_within_0.3_eV_of_the_valence_band_top_percent": {"Pa 5f": 100}, "shares_within_0.3_eV_of_the_conduction_band_bottom_percent": {"Pa 5f": 88, "Br 4p": 8, "Pa 6d": 1, "the rest": 3}, "shares_of_the_highest_filled_state_percent": {"Pa 5f": 100}, "shares_of_the_lowest_empty_state_percent": {"Pa 5f": 90, "Br 4p": 5, "Pa 6d": 2, "the rest": 3}}, "structure": {"cell": {"a": 12.323, "b": 7.869, "c": 11.523, "beta": 114.29}, "sites": [["K", "4e", 0, 0.4907, 0.25], ["Pa", "4a", 0, 0, 0], ["Br", "4e", 0, 0.057, 0.25], ["Br", "8f", 0.1094, 0.3135, 1.0248], ["Br", "8f", 0.2148, 0.1576, 0.626]], "relaxed_in": "r²SCAN+rVV10", "starting_structure": "a calculated one from the Alexandria database"}, "ground_state": {"method": "r²SCAN+rVV10", "program": "our DFT code", "energy_above_hull_meV_per_atom": 67, "magnetic_order": "antiferromagnetic"}, "notes_on_the_results": {"notes": ["Part of Pa 6d lies far down, among the s bands, which pull its lower mark down to −15.6 eV, and can pull its centre too, which comes out at −5.68 eV, so neither is given as a value.", "The highest energy at which K 3p holds most of the states is −14.03 eV, and the next band begins 8.30 eV above that.", "The remaining notes are on the crystal's structure and ground state.", "The crystal's relaxation moved far from the starting structure.", "The ground state's moments on protactinium are the spins alone, without the orbital moments that spin–orbit coupling brings. The real moments on protactinium, and their order, may be quite different, or they may vanish."]}, "run_times": {"this_property": ["Our DFT code, r²SCAN+rVV10 single point with density of states (14 atoms, 4×4×4 k-mesh, 9×9×9 k-mesh for the density of states, spin-polarised): 5.4 min on 16 vCPUs (Intel Xeon)."]}}